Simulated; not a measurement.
{"step": "CH3CH2CH* → CH3CH2C* + H*", "face": "Co(0001)", "about": "Part of a network of reactions for the thermal atomic layer deposition of Co on itself. The slab was cut from the crystal at rev-vdW-DF2's lattice (a = 2.478, c = 4.003 Å), and is 6.0 Å thick, with its lowest 50% of atoms held. It's a magnet in rev-vdW-DF2, with up to 1.7 μB on an atom, and the learned potentials that proposed its structures take no spin. In rev-vdW-DF2's tests of this slab with Cl, CO and an adatom, a finer k-mesh than the energies' moved an energy of adsorption by up to 0.02 eV (1.2%), a wider cell (where the site was the same) by 0.01 eV (0.7%), and more held layers by 0.02 eV (0.9%), where the percentages are of those energies' mean size. r²SCAN+rVV10 makes the clean slab a stronger magnet than rev-vdW-DF2 does (1.80 μB an atom against 1.67), and can stand apart on it: counted from CH₄ and H₂, it puts a C atom 0.67 eV higher, against at most 0.13 on the pure metals without spin.", "method": "Plane-wave PAW DFT in our DFT code. rev-vdW-DF2 made the structures and vibrations, from starts that learned potentials proposed, and r²SCAN+rVV10, optB88-vdW and RPBE are single points on those structures. optB88-vdW is close kin to rev-vdW-DF2, so their agreement shows little, and RPBE has no dispersion, so it binds large fragments too weakly. A star marks what is adsorbed. Each fragment is alone in its cell on a clean face, where a film that grows is crowded and rough. Energies are electronic, with no zero-point energy unless they say so. The slab is Co64, with its lowest 32 atoms held, in a cell of 0.85 nm² by 22.5 Å, with a dipole correction. Its k-mesh is 2×2 shifted for structures and 3×3 shifted for energies, which are extrapolated from a Gaussian smearing of 0.2 eV. Each energy had a search for lower electronic states. rev-vdW-DF2's also tested for a magnet, and the other methods have spin only where it found one. Wavenumbers are with the slab held still, so by the reduced mass the stretch of a bond to one of its atoms is too low, by up to about half where that atom is much the lighter. Reactants and products are each at their lowest found, and apart, from runs that aren't among those timed here. Atoms count as bonded within 1.22 times the sum of their covalent radii plus 0.1 Å, and hollows of different stacking aren't told apart.", "search": "The learned potential PET-MAD began 18 scans and 40 guesses with the bonds half made, and refined the lowest, which it also tried at 24 other places. Another learned potential climbed from 32 copies of the lowest tops. DFT tried 3 of the lowest paths, and a lower one may exist. Moves between sites and conformers are taken to be faster than the step. One calculator jumped between all these structures, which is the likely cause of any warning on its trajectory's energy.", "known_errors": ["Against 15 barriers of small molecules on Ru, Rh, Ir and NiAl, derived from measurements (three are those of functionals that match molecular beams, one of them RPBE), the mean absolute error was 0.41 eV (46% of the mean size) in rev-vdW-DF2, 0.50 (55%) in r²SCAN+rVV10, 0.35 (39%) in optB88-vdW and 0.16 (18%) in RPBE. On average rev-vdW-DF2 put the 7 from the gas 0.56 eV (77%) too low, the 5 splittings on the surface 0.29 eV (31%) too low and the 3 recombinations 0.28 eV (22%) too high. In rev-vdW-DF2, 29 differences between them of over 0.2 eV (0.87 on average) were 58% off, and 86% had the right sign. So rev-vdW-DF2 missed our pass mark (0.2 eV and 25%, with differences under 50% off and 85% right in sign). RPBE met it. Trends between faces are barely tested. No measured case had a halogen, a precursor or a large ligand, or was on Mo or a silicide.", "A random 162 steps were searched again on PET-MAD alone, about three times as hard and from another seed. In rev-vdW-DF2 its top was over 0.1 eV lower (about 14% of a typical barrier) in 24, and that much higher in 11. Only 10 of the lower ones were converged saddles that lead to the products, and those were at most 0.5 eV lower.", "As a test of the program alone, VASP made r²SCAN+rVV10 single points on the same structures for 1099 steps of smaller fragments without spin. Its barriers differed from our DFT code's by a mean 0.004 eV (0.6% of their mean size), and by at most 0.03."], "outcome": "The top is a saddle that was converged on DFT's forces, with a negative curvature along its mode. DFT relaxations from its two sides gave the structures before and after it. Those could stop at 0.05 eV/Å, so either may be a shelf and no true minimum.", "top_above_the_reactants_eV": {"rev-vdW-DF2": 0.07, "r²SCAN+rVV10": 0.21, "optB88-vdW": 0.1, "RPBE": 0.13, "range": "0.14 eV, 110% of their mean size (0.14 eV without RPBE)"}, "reaction_energy_eV": {"rev-vdW-DF2": -0.59, "r²SCAN+rVV10": -0.49, "optB88-vdW": -0.58, "RPBE": -0.51, "range": "0.10 eV, 18% of their mean size (0.10 eV without RPBE)", "signs": "agree"}, "rates": {"about": "By transition-state theory, at kT/h over the highest in free energy of the top and the two sides, with no tunnelling, diffusion or count of equivalent paths. Where two fragments meet, a constant is per site, and is to be multiplied by both coverages. The adsorbate's atoms vibrate harmonically on a rigid slab, with imaginary modes and those under 50 cm⁻¹ raised to that, which understates the entropy of what is loosely bound.", "°C": [200, 300, 400], "forward": {"rev-vdW-DF2_zero_point_change_to_the_top_eV": -0.08, "rev-vdW-DF2_prefactor_over_the_top_at_300_°C_per_s": "7.6e+12", "log10_rate_constant_per_s": {"rev-vdW-DF2": [12.9, 13.0, 13.0], "r²SCAN+rVV10": [11.5, 11.8, 12.0], "optB88-vdW": [12.7, 12.8, 12.8], "RPBE": [12.4, 12.5, 12.6], "range": [1.4, 1.2, 1.0], "range_without_RPBE": [1.4, 1.2, 1.0]}}, "backward": {"rev-vdW-DF2_zero_point_change_to_the_top_eV": -0.02, "rev-vdW-DF2_prefactor_over_the_top_at_300_°C_per_s": "1.0e+13", "log10_rate_constant_per_s": {"rev-vdW-DF2": [6.1, 7.4, 8.3], "r²SCAN+rVV10": [5.7, 7.1, 8.0], "optB88-vdW": [5.9, 7.2, 8.1], "RPBE": [6.3, 7.6, 8.4], "range": [0.6, 0.5, 0.4], "range_without_RPBE": [0.4, 0.3, 0.3]}}}, "in_rev-vdW-DF2": {"apart": {"CH3CH2CH*": "C to 3 Co; H to 1 Co", "CH3CH2C*": "C to 3 Co", "H*": "H to 3 Co"}, "along_the_path": {"before": {"eV_against_the_top_on_the_structures_mesh": -0.07, "parting_C1–H2_Å": 1.21, "bonded": "C to 3 Co; H to 1 Co"}, "top": {"eV_against_the_top_on_the_structures_mesh": 0.0, "parting_C1–H2_Å": 1.5, "bonded": "C to 3 Co; H to 1 Co"}, "after": {"eV_against_the_top_on_the_structures_mesh": -0.68, "parting_C1–H2_Å": 2.86, "bonded": "C to 3 Co; H to 3 Co"}}, "at_the_top": {"bonds_to_the_slab_Å": {"C1–Co(s)": [1.87, 1.92, 1.93], "H2–Co(s)": [1.51]}, "own_bonds_Å": {"C1–C3": 1.51, "C3–H4": 1.1, "C3–H5": 1.11, "C3–C6": 1.53, "C6–H7": 1.1, "C6–H8": 1.1, "C6–H9": 1.1}, "bader_charge_e": -0.42, "bader_charges_e": {"C1": -0.49, "H2": -0.05, "C3": 0.06, "H4": 0.01, "H5": 0.02, "C6": 0.03, "H7": 0.0, "H8": -0.0, "H9": 0.0}, "work_function_eV": {"clean": 5.21, "with_it": 4.61}, "d_band_centre_of_the_bonded_atoms_when_clean_eV": -1.39, "moment_of_the_cell_μB": {"clean": 106.89, "with_it": 104.79}, "largest_move_of_a_slab_atom_Å": 0.06, "wavenumbers_cm-1": "613i 59 84 158 218 240 334 375 436 569 766 911 1014 1042 1065 1220 1261 1353 1403 1436 1444 1944 2901 2938 2954 3004 3015", "structure_Å": "C1 0.00 0.00 1.29; H2 -0.03 1.47 1.57; C3 0.01 -0.39 2.75; H4 0.01 -1.49 2.82; H5 -0.93 -0.04 3.22; C6 1.21 0.17 3.52; H7 1.17 -0.15 4.58; H8 1.22 1.27 3.50; H9 2.16 -0.19 3.08; Co(s) 1.25 -0.77 0.04; Co(s) 0.00 1.41 0.06; Co(s) -1.26 -0.77 0.06"}}, "run_times": ["a search for a fragment's poses with the learned potential PET-MAD (73 atoms): 685 s on 16 vCPUs (Intel Xeon).", "a search for a step's saddles with the learned potential PET-MAD (73 atoms): 970 s on 16 vCPUs (AMD EPYC).", "rev-vdW-DF2 search for a saddle and its ends in our DFT code, with the learned potential PET-MAD choosing the steps, 2 runs (73 atoms): 1,252 to 5,528 s each on 16 vCPUs (Intel Xeon).", "rev-vdW-DF2 relaxation of a slab in our DFT code (64 atoms): 82 s on 16 vCPUs (Intel Xeon).", "rev-vdW-DF2 single point on a slab in our DFT code, with a search for lower electronic states, 3 runs (64 to 73 atoms): 138 to 911 s each on 16 vCPUs (Intel Xeon).", "r²SCAN+rVV10 single point on a slab in our DFT code, with a search for lower electronic states, 2 runs (64 to 73 atoms): 241 to 318 s each on 16 vCPUs (AMD EPYC).", "optB88-vdW single point on a slab in our DFT code, with a search for lower electronic states, 2 runs (64 to 73 atoms): 252 to 277 s each on 16 vCPUs (AMD EPYC, Intel Xeon).", "RPBE single point on a slab in our DFT code, with a search for lower electronic states, 2 runs (64 to 73 atoms): 124 to 154 s each on 16 vCPUs (AMD EPYC).", "searches for saddles and their ends with a learned potential, and not DFT (73 atoms): 19 s on one shared H100.", "rev-vdW-DF2 force constants of an adsorbate by finite differences in our DFT code, 2 runs (73 atoms): 381 to 1,286 s each on 16 vCPUs (AMD EPYC, Intel Xeon)."]}